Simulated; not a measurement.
{"formula": "CuZn3InS5", "space_group": "P1", "property": "point defect", "of": {"defect": "F on S's site", "site": ["S", "1a", 0.3694, 0.1957, 0.3999]}, "method": {"name": "r²SCAN supercell at one k-point, searched from several starting structures in PBEsol, corrected for its size, and set against HSE06's band edges", "program": "VASP 6.6.1, with our DFT code for the band edges and the permittivity, and pydefect 0.10.1 for the correction"}, "notes": ["F₂ is taken as no richer than at 1000 K and 1 bar, and all else is at 0 K.", "The remaining notes are on the crystal's structure and ground state.", "r²SCAN puts Cu's and Ag's filled d levels too high, so such a compound's gap is typically 0.6 to 1.1 eV too narrow, and can close."], "caution": "Some of these results are doubtful; see the notes after them.", "structure": {"cell": {"a": 6.321, "b": 6.658, "c": 10.172, "alpha": 109.11, "beta": 90.02, "gamma": 89.97}, "sites": [["Cu", "1a", 0, 0, 0], ["Cu", "1a", 0.4993, 0.8712, 0.3973], ["Zn", "1a", 0.0033, 0.2028, 0.4015], ["Zn", "1a", 0.4972, 0.265, 0.2067], ["Zn", "1a", 0.496, 0.4629, 0.5892], ["Zn", "1a", 0.4987, 0.6697, 0.0017], ["Zn", "1a", 0.9903, 0.4022, 0.7944], ["Zn", "1a", 0.9972, 0.7995, 0.598], ["In", "1a", 0.499, 0.0616, 0.7994], ["In", "1a", 0.9978, 0.5984, 0.1997], ["S", "1a", 0.3627, 0.9988, 0.0099], ["S", "1a", 0.3657, 0.4143, 0.7971], ["S", "1a", 0.3674, 0.7907, 0.5868], ["S", "1a", 0.3694, 0.1957, 0.3999], ["S", "1a", 0.3907, 0.6001, 0.2006], ["S", "1a", 0.8624, 0.88, 0.4077], ["S", "1a", 0.8675, 0.2478, 0.1984], ["S", "1a", 0.8677, 0.6714, 0.9895], ["S", "1a", 0.8672, 0.4698, 0.5974], ["S", "1a", 0.8913, 0.0678, 0.8014]], "relaxed_in": "r²SCAN", "starting_structure": "a calculated one from the Materials Project"}, "values": {"host_band_gap_eV": 2.18, "stable_charges": [1, -1], "further_charges_may_be_stable": true, "transition_levels": [{"charges": "+1/-1", "above_valence_band_eV": 2.06, "below_conduction_band_eV": 0.11}], "formation_energy_with_fermi_level_at_valence_band_top_eV": {"+1": 0.17, "-1": 4.3}, "formation_energy_with_fermi_level_in_mid_gap_eV": 1.25, "growth_for_these_energies": {"favours_the_defect": "most", "chemical_potentials_from_elements_at_0_K_eV": {"F": -3.66, "S": -1.16}, "in_equilibrium_with": ["the phases into which the crystal would decompose, in its place", "elemental Cu", "solid CuInS₂ from the Materials Project", "solid InF₃ from the Materials Project", "solid InS from the Materials Project"]}}, "ground_state": {"method": "r²SCAN", "program": "our DFT code", "energy_above_hull_meV_per_atom": 11, "magnetic_order": "none"}, "notes_on_the_results": {"notes": ["Charges from +1 to −1 were calculated, in a supercell of 80 atoms whose images lie 12.0 Å apart. There, at one mean-value k-point, away from Γ, VASP relaxed 14 defect structures with PBEsol, and then, with r²SCAN, the best at each charge that the defect held. A relaxation stops, often at its first step in the second functional, once it is predicted to gain under 4 meV more in the first or 8 meV in the second, and that gain is counted. One that runs out of steps may have up to 50 meV left. The size correction (after Kumagai and Oba) uses a static permittivity of 8.9 to 9.6 by axis. Of three sites it is on the one that is lowest at a charge of +1, by 0.01 and 0.32 eV in PBEsol. Its other charges were started only there, and on another site its levels may differ. Of the ten sites that S has, only three were calculated.", "Aligned by the mean electrostatic potential, HSE06's valence-band top lies 0.68 eV below r²SCAN's, and its conduction-band bottom 0.16 eV above r²SCAN's, whose gap is 1.33 eV with the supercell's settings. Unless it is said below, a deep level stays put while those edges move, so its depth changes by that edge's shift.", "The level (+1/−1) takes more than one electron at once, but there the charge 0 lies 0.08 eV higher by a hydrogen-like estimate, so near that a negative U isn't shown.", "At a charge of +1, it has 3 Zn at 2.10 to 2.39 Å, where S had 1 Cu at 2.30 Å and 3 Zn at 2.31 Å (of which 1 Cu is now 3.45 Å away), and lies 0.6 Å off the site. At a charge of −1, it has 3 Zn at 2.03 to 2.39 Å, where S had 1 Cu at 2.30 Å and 3 Zn at 2.31 Å (of which 1 Cu is now 3.61 Å away), and lies 0.7 Å off the site, and one S atom has moved 1.4 Å towards the defect's site.", "These energies put the crystal 11 meV per atom above its competing phases of other formulas, which is within the functional's error, so it is taken as level with them, which narrows the chemical potentials' range or fixes them.", "The level (+1/−1) lies so near the conduction-band bottom that the charge −1 may not be stable. Only the nearest neighbours are listed, so longer bonds may be left out."], "on_the_method": {"known_error": "Twenty donors' levels were 0.15 eV from measured ones on average, but the seven deeper than 0.1 eV were 0.4 off and the worst 1.4; formation energies were 0.5 eV off for Schottky and Frenkel pairs, nearly all in halides, and a like calculation of neutral oxygen vacancies was 0.8 eV off."}}, "run_times": {"this_property": ["Our DFT code, r²SCAN single point (20 atoms, 24 k-points): 15 s on 4 vCPUs (AMD EPYC 9R45).", "Our DFT code, HSE06 single point (20 atoms, 36 k-points): 3.3 min on 32 vCPUs (AMD EPYC).", "Our DFT code, r²SCAN single point with band energies (20 atoms, 75 k-points, bands at 4 k-points): 21 s on 16 vCPUs (AMD EPYC).", "Our DFT code, r²SCAN DFPT Γ-point phonons, permittivity and Born charges with their ground state (20 atoms, 60 k-points, further k-points of its own for the field's response): 7.4 min on 16 vCPUs (AMD EPYC).", "pydefect, finite-size charge corrections, 19 runs: 1 to 3 s each on 4 vCPUs, summing to 37 s.", "Its runs, timed or not, include those on the perfect crystal, and any on an element, but not those behind its hull of competing phases."]}}